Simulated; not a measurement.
{"material": "SrGeO₃/BiAlO₃ on BiAlO₃(001)", "family": "junctions of perovskite oxides", "design": {"substrate": "BiAlO3", "face": "001", "first": "SrGeO3", "second": "BiAlO3"}, "junction": "SrGeO₃/BiAlO₃ on BiAlO₃(001)", "structure": "perovskite", "substrate": "BiAlO₃", "face": "(001)", "method": {"program": "dft", "version": "0.2.0 for most permittivities and relaxations of superlattices", "settings": "PAW at 520 eV. Each layer is relaxed in r²SCAN as a strained bulk crystal. Its band edges are those of a dielectric-dependent hybrid, which is PBE0 with its share of exact exchange set once to the inverse of the layer's electronic permittivity in r²SCAN. r²SCAN adds the shifts from a finer k-mesh and from spin–orbit coupling. The potentials at the atoms of an r²SCAN superlattice line up the two layers, whose middles are held while the interfaces relax, and the barriers are the mean of its two interfaces'."}, "check_against_measurements": {"summary": "The barrier for holes was compared with five measured junctions (Schafranek et al., 2011; Treske et al., 2015; Baniecki et al., 2017; Kim et al., 2019; Hoffmann et al., 2026), which are too few for a verdict. Two of the five are photoemission values that their authors think 0.3 and 0.4 eV too small, and two more junctions were left out since laboratories disagree. Its mean error was 0.58 eV in a value, more than the measured values' mean size of 0.34 eV, and 0.43 eV in a change between two junctions, which beats predicting no change (0.73 eV) only through one of the five. Two barriers calculated as 1.1 eV were measured as 0.16 and 0.30 eV, and one calculated as −0.54 eV as 0.15 eV. HSE06, which hadn't been chosen beforehand, did better on the same five, with 0.37 eV in a value and 0.16 eV in a change. The barrier for electrons did worse than predicting no change, with a mean error of 1.2 eV on six junctions, whose values were derived from valence offsets and gaps, or from tunnelling fits that their authors call underestimates (Kim et al., 2017 and 2019; Cho et al., 2021). Alloys and the gaps are unchecked.", "properties": {"barrier for holes": {"bar": "missed, with too few cases, an error in a change of 0.43 eV, against a bar of 0.35 and 0.73 for predicting no change, and an error in a value of 0.58 eV, against a bar of 0.17", "least_change_taken_as_resolved": "0.75 eV"}}, "failed": {"barrier for electrons": "an error in a change of 0.83 eV, against a bar of 0.13 and 0.27 for predicting no change"}}, "warnings": "An alloy is one small ordered cell, the interfaces are undoped, and the atoms don't vibrate. Whether a layer could be grown, or would relax its strain, separate or take another structure, is untested. Each bulk layer keeps a centre of inversion, so a ferroelectric is calculated unpolarised. The superlattice's free planes can polarise. In five junctions with a titanate, barring their moves in the plane changed the r²SCAN line-up by up to 0.05 eV. Relaxed in the DFT code's r²SCAN, eleven alloys' lattice constants lay from 0.1% below to 0.8% above the interpolated ones, so an alloy's strains can be out by that much. Two B cations in equal amounts are in rock-salt order, whose gap may be far from a random alloy's. The layers share an AO plane at one interface and a BO₂ plane at the other, and the barriers are the mean of the two. Those planes leave no charge even where the cations' valences differ, so any electron gas is left out.", "definitions": "The barrier for electrons is the second layer's conduction edge less the first's, and that for holes is the first's valence edge less the second's. Of the four methods, the last is the result, and the only one that the check against measurements speaks of. The substrate only sets the lattice in the plane. Strain is positive under tension, against a lattice that in an alloy is interpolated linearly between calculated ones.", "barriers_from_the_first_layer_into_the_second_eV": {"r²SCAN": {"electrons": 2.219, "holes": -0.419}, "HSE06": {"electrons": 2.021, "holes": -0.694}, "dielectric-dependent hybrid": {"electrons": 1.901, "holes": -1.051}, "that hybrid with spin–orbit coupling": {"electrons": 1.316, "holes": -1.011}}, "calculated_alignment": "staggered (type II)", "layers": [{"material": "SrGeO₃", "is_an_ordered_model_of_an_alloy": false, "strains_along_the_cell_vectors_in_the_plane_percent": [-0.52, -0.52], "principal_strains_in_the_plane_percent": [-0.52, -0.52], "strain_along_the_growth_percent": 0.39, "mean_bonds_A": {"Ge–O": 1.897}, "mean_B_O_B_angles_degrees": {"in the plane": 179.3, "across the plane": 179.0}, "electronic_permittivity_r2scan": 4.24, "share_of_exact_exchange": 0.236, "orbitals_of_the_edges_r2scan": {"valence": {"O 2p": 1.0}, "conduction": {"O 2s": 0.238, "Ge 4s": 0.756}}, "gap_eV": {"r²SCAN": 1.032, "HSE06": 2.1, "dielectric-dependent hybrid": 2.668, "that hybrid with spin–orbit coupling": 2.668}, "structure_before_relaxing_A": {"symbols": ["O", "O", "O", "O", "O", "O", "O", "O", "O", "O", "O", "O", "Ge", "Ge", "Ge", "Ge", "Sr", "Sr", "Sr", "Sr"], "cell": [[5.35, 0.0, 0.0], [0.0, 5.35, 0.0], [0.0, 0.0, 7.629859]], "positions": [[1.20375, 1.47125, -0.190737], [3.87875, 1.20375, 0.190737], [1.47125, 4.14625, -0.190737], [4.14625, 3.87875, 0.190737], [0.267513, 0.0, 1.907465], [2.407487, 2.675, 1.907465], [1.20375, 1.47125, 4.005667], [3.87875, 1.20375, 3.624192], [1.47125, 4.14625, 4.005667], [4.14625, 3.87875, 3.624192], [-0.267513, 0.0, 5.722394], [2.942513, 2.675, 5.722394], [0.0, 0.0, 0.0], [2.675, 2.675, 0.0], [0.0, 0.0, 3.81493], [2.675, 2.675, 3.81493], [2.675, 0.0, 1.907465], [0.0, 2.675, 1.907465], [2.675, 0.0, 5.722394], [0.0, 2.675, 5.722394]]}, "structure_after_relaxing_A": {"symbols": ["O", "O", "O", "O", "O", "O", "O", "O", "O", "O", "O", "O", "Ge", "Ge", "Ge", "Ge", "Sr", "Sr", "Sr", "Sr"], "cell": [[5.35, 0.0, 0.0], [0.0, 5.35, 0.0], [0.0, 0.0, 7.635322]], "positions": [[1.337687, 1.337315, 7.623866], [4.012687, 1.337685, 0.011456], [1.337313, 4.012315, 7.623866], [4.012313, 4.012685, 0.011456], [0.016261, 4e-05, 1.908831], [2.658739, 2.67504, 1.908831], [1.337687, 1.337315, 3.829118], [4.012687, 1.337685, 3.806205], [1.337313, 4.012315, 3.829118], [4.012313, 4.012685, 3.806205], [5.333739, -4e-05, 5.726492], [2.691261, 2.67496, 5.726492], [-0.0, -0.0, 0.0], [2.675, 2.675, 0.0], [-0.0, -0.0, 3.817661], [2.675, 2.675, 3.817661], [2.675761, -9e-05, 1.908831], [-0.000761, 2.67491, 1.908831], [2.674239, 9e-05, 5.726492], [0.000761, 2.67509, 5.726492]]}}, {"material": "BiAlO₃", "is_an_ordered_model_of_an_alloy": false, "strains_along_the_cell_vectors_in_the_plane_percent": [0.0, 0.0], "principal_strains_in_the_plane_percent": [0.0, 0.0], "strain_along_the_growth_percent": -0.19, "mean_bonds_A": {"Al–O": 1.921}, "mean_B_O_B_angles_degrees": {"in the plane": 159.6, "across the plane": 159.1}, "electronic_permittivity_r2scan": 6.09, "share_of_exact_exchange": 0.164, "orbitals_of_the_edges_r2scan": {"valence": {"O 2s": 0.009, "O 2p": 0.839, "Bi 6s": 0.131, "Bi 6p": 0.014}, "conduction": {"O 2s": 0.128, "O 2p": 0.141, "Al 3s": 0.007, "Bi 6p": 0.723}}, "gap_eV": {"r²SCAN": 2.832, "HSE06": 3.427, "dielectric-dependent hybrid": 3.518, "that hybrid with spin–orbit coupling": 2.973}, "structure_before_relaxing_A": {"symbols": ["O", "O", "O", "O", "O", "O", "O", "O", "O", "O", "O", "O", "Al", "Al", "Al", "Al", "Bi", "Bi", "Bi", "Bi"], "cell": [[5.35, 0.0, 0.0], [0.0, 5.35, 0.0], [0.0, 0.0, 7.565]], "positions": [[1.20375, 1.47125, -0.189151], [3.87875, 1.20375, 0.189151], [1.47125, 4.14625, -0.189151], [4.14625, 3.87875, 0.189151], [0.267463, 0.0, 1.89125], [2.407537, 2.675, 1.89125], [1.20375, 1.47125, 3.971651], [3.87875, 1.20375, 3.593349], [1.47125, 4.14625, 3.971651], [4.14625, 3.87875, 3.593349], [-0.267463, 0.0, 5.67375], [2.942463, 2.675, 5.67375], [0.0, 0.0, 0.0], [2.675, 2.675, 0.0], [0.0, 0.0, 3.7825], [2.675, 2.675, 3.7825], [2.675, 0.0, 1.89125], [0.0, 2.675, 1.89125], [2.675, 0.0, 5.67375], [0.0, 2.675, 5.67375]]}, "structure_after_relaxing_A": {"symbols": ["O", "O", "O", "O", "O", "O", "O", "O", "O", "O", "O", "O", "Al", "Al", "Al", "Al", "Bi", "Bi", "Bi", "Bi"], "cell": [[5.35, 0.0, 0.0], [0.0, 5.35, 0.0], [0.0, 0.0, 7.550811]], "positions": [[1.175559, 1.497619, 7.298519], [3.850559, 1.177381, 0.252291], [1.499441, 4.172619, 7.298519], [4.174441, 3.852381, 0.252291], [0.338958, 0.077203, 1.887703], [2.336042, 2.752203, 1.887703], [1.175559, 1.497619, 4.027697], [3.850559, 1.177381, 3.523114], [1.499441, 4.172619, 4.027697], [4.174441, 3.852381, 3.523114], [5.011042, -0.077203, 5.663108], [3.013958, 2.597797, 5.663108], [0.0, 0.0, 0.0], [2.675, 2.675, 0.0], [0.0, 0.0, 3.775405], [2.675, 2.675, 3.775405], [2.707446, -0.194216, 1.887703], [-0.032446, 2.480784, 1.887703], [2.642554, 0.194216, 5.663108], [0.032446, 2.869216, 5.663108]]}}], "superlattice": {"thicknesses_A": {"BiAlO₃": 20.8, "SrGeO₃": 24.8}, "atoms_held": [1, 3, 6, 8, 11, 14, 17, 20, 23, 26, 29, 31, 34, 36, 39, 42, 45, 48, 51, 53, 56, 59, 63, 66, 70, 73, 76, 79, 82, 85, 89, 92, 95, 98, 102, 105, 108, 111, 115, 118], "structure_before_relaxing_A": {"symbols": ["O", "O", "O", "O", "O", "O", "O", "O", "O", "O", "O", "O", "O", "O", "O", "O", "O", "O", "O", "O", "O", "O", "O", "O", "O", "O", "O", "O", "O", "O", "O", "O", "O", "Al", "Al", "Al", "Al", "Al", "Al", "Al", "Al", "Al", "Al", "Al", "Bi", "Bi", "Bi", "Bi", "Bi", "Bi", "Bi", "Bi", "Bi", "Bi", "Bi", "O", "O", "O", "O", "O", "O", "O", "O", "O", "O", "O", "O", "O", "O", "O", "O", "O", "O", "O", "O", "O", "O", "O", "O", "O", "O", "O", "O", "O", "O", "O", "O", "O", "O", "O", "O", "O", "O", "O", "Ge", "Ge", "Ge", "Ge", "Ge", "Ge", "Ge", "Ge", "Ge", "Ge", "Ge", "Ge", "Ge", "Sr", "Sr", "Sr", "Sr", "Sr", "Sr", "Sr", "Sr", "Sr", "Sr", "Sr", "Sr", "Sr"], "cell": [[5.35, 0.0, 0.0], [0.0, 5.35, 0.0], [0.0, 0.0, 45.579527]], "positions": [[1.175559, 1.497619, 45.327235], [1.175559, 1.497619, 7.298519], [1.175559, 1.497619, 14.84933], [3.850559, 1.177381, 7.803102], [3.850559, 1.177381, 15.353913], [1.499441, 4.172619, 45.327235], [1.499441, 4.172619, 7.298519], [1.499441, 4.172619, 14.84933], [4.174441, 3.852381, 7.803102], [4.174441, 3.852381, 15.353913], [0.338958, 0.077203, 1.887703], [0.338958, 0.077203, 9.438514], [0.338958, 0.077203, 16.989325], [2.336042, 2.752203, 1.887703], [2.336042, 2.752203, 9.438514], [2.336042, 2.752203, 16.989325], [1.175559, 1.497619, 4.027697], [1.175559, 1.497619, 11.578508], [1.175559, 1.497619, 19.129319], [3.850559, 1.177381, 3.523114], [3.850559, 1.177381, 11.073925], [3.850559, 1.177381, 18.624736], [1.499441, 4.172619, 4.027697], [1.499441, 4.172619, 11.578508], [1.499441, 4.172619, 19.129319], [4.174441, 3.852381, 3.523114], [4.174441, 3.852381, 11.073925], [4.174441, 3.852381, 18.624736], [5.011042, 5.272797, 5.663108], [5.011042, 5.272797, 13.213919], [3.013958, 2.597797, 5.663108], [3.013958, 2.597797, 13.213919], [3.013958, 2.597797, 20.76473], [-0.0, -0.0, 0.0], [-0.0, -0.0, 7.550811], [-0.0, -0.0, 15.101622], [2.675, 2.675, 7.550811], [2.675, 2.675, 15.101622], [-0.0, -0.0, 3.775405], [-0.0, -0.0, 11.326216], [-0.0, -0.0, 18.877027], [2.675, 2.675, 3.775405], [2.675, 2.675, 11.326216], [2.675, 2.675, 18.877027], [2.707446, 5.155784, 1.887703], [2.707446, 5.155784, 9.438514], [2.707446, 5.155784, 16.989325], [5.317554, 2.480784, 1.887703], [5.317554, 2.480784, 9.438514], [5.317554, 2.480784, 16.989325], [2.642554, 0.194216, 5.663108], [2.642554, 0.194216, 13.213919], [0.032446, 2.869216, 5.663108], [0.032446, 2.869216, 13.213919], [0.032446, 2.869216, 20.76473], [1.337687, 1.337315, 22.662104], [1.337687, 1.337315, 30.297426], [1.337687, 1.337315, 37.932748], [4.012687, 1.337685, 22.685016], [4.012687, 1.337685, 30.320338], [4.012687, 1.337685, 37.95566], [4.012687, 1.337685, 0.011456], [1.337313, 4.012315, 22.662104], [1.337313, 4.012315, 30.297426], [1.337313, 4.012315, 37.932748], [4.012313, 4.012685, 22.685016], [4.012313, 4.012685, 30.320338], [4.012313, 4.012685, 37.95566], [4.012313, 4.012685, 0.011456], [0.016261, 4e-05, 24.582391], [0.016261, 4e-05, 32.217713], [0.016261, 4e-05, 39.853035], [2.658739, 2.67504, 24.582391], [2.658739, 2.67504, 32.217713], [2.658739, 2.67504, 39.853035], [1.337687, 1.337315, 26.502678], [1.337687, 1.337315, 34.138], [1.337687, 1.337315, 41.773322], [4.012687, 1.337685, 26.479765], [4.012687, 1.337685, 34.115087], [4.012687, 1.337685, 41.750409], [1.337313, 4.012315, 26.502678], [1.337313, 4.012315, 34.138], [1.337313, 4.012315, 41.773322], [4.012313, 4.012685, 26.479765], [4.012313, 4.012685, 34.115087], [4.012313, 4.012685, 41.750409], [5.333739, 5.34996, 20.76473], [5.333739, 5.34996, 28.400052], [5.333739, 5.34996, 36.035374], [5.333739, 5.34996, 43.670696], [2.691261, 2.67496, 28.400052], [2.691261, 2.67496, 36.035374], [2.691261, 2.67496, 43.670696], [-0.0, -0.0, 22.67356], [-0.0, -0.0, 30.308882], [-0.0, -0.0, 37.944204], [2.675, 2.675, 22.67356], [2.675, 2.675, 30.308882], [2.675, 2.675, 37.944204], [2.675, 2.675, -0.0], [-0.0, -0.0, 26.491221], [-0.0, -0.0, 34.126543], [-0.0, -0.0, 41.761865], [2.675, 2.675, 26.491221], [2.675, 2.675, 34.126543], [2.675, 2.675, 41.761865], [2.675761, 5.34991, 24.582391], [2.675761, 5.34991, 32.217713], [2.675761, 5.34991, 39.853035], [5.349239, 2.67491, 24.582391], [5.349239, 2.67491, 32.217713], [5.349239, 2.67491, 39.853035], [2.674239, 9e-05, 20.76473], [2.674239, 9e-05, 28.400052], [2.674239, 9e-05, 36.035374], [2.674239, 9e-05, 43.670696], [0.000761, 2.67509, 28.400052], [0.000761, 2.67509, 36.035374], [0.000761, 2.67509, 43.670696]]}, "structure_after_relaxing_A": {"symbols": ["O", "O", "O", "O", "O", "O", "O", "O", "O", "O", "O", "O", "O", "O", "O", "O", "O", "O", "O", "O", "O", "O", "O", "O", "O", "O", "O", "O", "O", "O", "O", "O", "O", "Al", "Al", "Al", "Al", "Al", "Al", "Al", "Al", "Al", "Al", "Al", "Bi", "Bi", "Bi", "Bi", "Bi", "Bi", "Bi", "Bi", "Bi", "Bi", "Bi", "O", "O", "O", "O", "O", "O", "O", "O", "O", "O", "O", "O", "O", "O", "O", "O", "O", "O", "O", "O", "O", "O", "O", "O", "O", "O", "O", "O", "O", "O", "O", "O", "O", "O", "O", "O", "O", "O", "O", "Ge", "Ge", "Ge", "Ge", "Ge", "Ge", "Ge", "Ge", "Ge", "Ge", "Ge", "Ge", "Ge", "Sr", "Sr", "Sr", "Sr", "Sr", "Sr", "Sr", "Sr", "Sr", "Sr", "Sr", "Sr", "Sr"], "cell": [[5.35, 0.0, 0.0], [0.0, 5.35, 0.0], [0.0, 0.0, 45.579527]], "positions": [[1.221861, 1.471252, 45.495864], [1.175559, 1.497619, 7.298519], [1.159827, 1.514579, 14.85614], [3.850559, 1.177381, 7.803102], [3.822158, 1.152909, 15.337182], [1.477968, 4.134059, 45.491679], [1.499441, 4.172619, 7.298519], [1.527995, 4.205624, 14.883811], [4.174441, 3.852381, 7.803102], [4.180188, 3.846049, 15.334109], [0.263717, 0.084324, 1.892499], [0.338958, 0.077203, 9.438514], [0.311557, 0.084328, 16.972065], [2.404221, 2.766122, 1.900307], [2.336042, 2.752203, 9.438514], [2.383725, 2.758294, 16.977617], [1.169416, 1.510982, 3.990832], [1.175559, 1.497619, 11.578508], [1.166411, 1.488463, 19.037678], [3.856319, 1.187328, 3.552718], [3.850559, 1.177381, 11.073925], [3.897259, 1.217364, 18.664451], [1.512474, 4.188554, 3.986989], [1.499441, 4.172619, 11.578508], [1.407966, 4.089971, 19.05166], [4.173062, 3.849523, 3.574308], [4.174441, 3.852381, 11.073925], [4.151692, 3.859616, 18.754736], [5.022627, 5.274105, 5.669536], [5.011042, 5.272797, 13.213919], [3.002355, 2.598606, 5.674414], [3.013958, 2.597797, 13.213919], [2.897094, 2.668287, 20.799823], [0.025423, -0.03249, -0.04104], [0.0, 0.0, 7.550811], [-0.022043, 0.002314, 15.094867], [2.675, 2.675, 7.550811], [2.687747, 2.668845, 15.099825], [-0.028806, -0.007801, 3.781161], [0.0, 0.0, 11.326216], [0.013539, 0.007994, 18.870136], [2.699474, 2.673493, 3.800092], [2.675, 2.675, 11.326216], [2.642086, 2.643535, 18.876866], [2.634199, 5.11299, 1.876708], [2.707446, 5.155784, 9.438514], [2.658942, 5.126524, 16.943937], [5.319057, 2.409147, 1.879966], [5.317554, 2.480784, 9.438514], [5.324465, 2.451641, 17.055665], [2.64268, 0.186279, 5.663804], [2.642554, 0.194216, 13.213919], [0.018136, 2.865089, 5.65025], [0.032446, 2.869216, 13.213919], [0.000328, 2.893285, 20.64318], [1.337612, 1.328896, 22.572997], [1.337687, 1.337315, 30.297426], [1.325679, 1.350339, 37.915846], [4.004358, 1.320789, 22.807508], [4.012687, 1.337685, 30.320338], [4.001839, 1.328056, 37.969563], [3.908396, 1.261858, 0.18945], [1.326098, 3.983511, 22.544261], [1.337313, 4.012315, 30.297426], [1.348877, 4.025894, 37.914229], [4.016891, 4.006182, 22.795435], [4.012313, 4.012685, 30.320338], [4.02365, 4.00335, 37.968087], [4.091384, 3.909426, 0.17417], [0.120055, -0.011936, 24.58547], [0.016261, 4e-05, 32.217713], [0.058254, -0.000713, 39.856646], [2.566747, 2.679196, 24.585308], [2.658739, 2.67504, 32.217713], [2.616637, 2.678314, 39.843205], [1.338301, 1.336647, 26.546869], [1.337687, 1.337315, 34.138], [1.365169, 1.321044, 41.813604], [4.013422, 1.331818, 26.435787], [4.012687, 1.337685, 34.115087], [4.036999, 1.370738, 41.69254], [1.342709, 4.013006, 26.552976], [1.337313, 4.012315, 34.138], [1.320655, 3.988358, 41.818165], [4.018246, 4.008011, 26.442911], [4.012313, 4.012685, 34.115087], [3.982334, 4.037617, 41.69699], [5.184613, 5.250124, 20.806602], [5.307058, 5.350986, 28.401475], [5.333739, 5.34996, 36.035374], [5.242622, 5.346233, 43.654342], [2.721152, 2.67171, 28.400292], [2.691261, 2.67496, 36.035374], [2.798966, 2.662336, 43.66518], [-0.016959, 0.024062, 22.686321], [0.0, 0.0, 30.308882], [0.004196, 0.001621, 37.945849], [2.697241, 2.668891, 22.672884], [2.675, 2.675, 30.308882], [2.670886, 2.677026, 37.939997], [2.645642, 2.658133, -0.032362], [0.010706, -0.002998, 26.495365], [0.0, 0.0, 34.126543], [-0.009117, 0.003845, 41.778016], [2.669487, 2.672384, 26.491998], [2.675, 2.675, 34.126543], [2.682904, 2.678062, 41.742787], [2.680089, 5.343991, 24.60062], [2.675761, 5.34991, 32.217713], [2.675583, 5.35424, 39.843502], [5.350047, 2.67306, 24.583902], [5.349239, 2.67491, 32.217713], [5.349721, 2.679357, 39.843577], [2.658475, 0.049814, 20.769112], [2.67801, -0.000954, 28.405006], [2.674239, 9e-05, 36.035374], [2.675981, 0.012828, 43.635163], [1.3e-05, 2.674192, 28.403229], [0.000761, 2.67509, 36.035374], [0.006342, 2.687572, 43.637119]]}}, "run_times": ["r²SCAN relaxation of a strained layer in the DFT code, 4 runs (20 atoms): 37 to 49 s each on 16 vCPUs (AMD EPYC, Intel Xeon).", "r²SCAN bands and permittivity of a strained layer in the DFT code, 2 runs (20 atoms): 58 to 73 s each on 16 vCPUs (Intel Xeon).", "r²SCAN, HSE06, dielectric-dependent hybrid and spin–orbit levels of a strained layer in the DFT code, 2 runs (20 atoms): 90 to 204 s each on 16 vCPUs (Intel Xeon).", "r²SCAN relaxation of the superlattice (120 atoms): 455 s on 16 vCPUs (Intel Xeon)."]}